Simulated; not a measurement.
{"formula": "Li4Zn(NH2)6", "space_group": "C222_1", "property": "elastic stiffness", "method": {"name": "r²SCAN, from the stresses under strains of about 1% with the atoms relaxed, at 0 K", "program": "dft", "known_error": "In our tests of r²SCAN on semiconductors and insulators without moments, the bulk modulus was typically 6% from the measured one (167 crystals), and the shear modulus 4%, mostly too high (57)."}, "notes": ["The constants are the independent ones, in Voigt's notation, with x along a and y in the plane of a and b.", "The first three moduli are a polycrystal's, as Hill's means of Reuss's and Voigt's bounds, and they give the sound speeds and the Debye temperature. The hydrostatic bulk modulus is a single crystal's, in the limit of zero pressure. The minimum conductivity is Cahill's estimate of what vibrations alone would carry in the same solid fully disordered, at high temperature, and isn't the crystal's.", "An elastically stable crystal can still have unstable vibrations.", "The remaining notes are on the crystal's structure and ground state.", "The gap in r²SCAN is typically 20 to 30% too narrow, by our tests."], "structure": {"cell": {"a": 4.896, "b": 15.46, "c": 9.91}, "sites": [["Li", "4a", 0.0034, 0, 0], ["Li", "4b", 0, 0.3418, 0.25], ["Li", "4b", 0, 0.8409, 0.25], ["Li", "4b", 0, 0.9978, 0.25], ["Zn", "4b", 0, 0.1699, 0.25], ["N", "8c", 0.2028, 0.0867, 0.3738], ["N", "8c", 0.2387, 0.0812, 0.8683], ["N", "8c", 0.2492, 0.2529, 0.148], ["H", "8c", 0.0745, 0.2814, 0.6365], ["H", "8c", 0.0862, 0.4533, 0.3835], ["H", "8c", 0.0981, 0.4205, 0.8466], ["H", "8c", 0.1783, 0.2584, 0.0518], ["H", "8c", 0.2181, 0.1185, 0.4636], ["H", "8c", 0.2323, 0.1198, 0.9519]], "relaxed_in": "r²SCAN", "starting_structure": "a calculated one from the Materials Project"}, "values": {"bulk_modulus_GPa": 22.3, "shear_modulus_GPa": 16.2, "young_modulus_GPa": 39.0, "poisson_ratio": 0.21, "elastically_stable": true, "elastic_constants_GPa": {"C11": 37.8, "C12": 11.0, "C13": 9.9, "C22": 61.8, "C23": 12.1, "C33": 40.0, "C44": 16.9, "C55": 13.7, "C66": 15.9}, "density_g_per_cm3": 1.68, "hydrostatic_bulk_modulus_GPa": 21.8, "bulk_modulus_bounds_GPa": [21.8, 22.8], "shear_modulus_bounds_GPa": [15.9, 16.4], "universal_anisotropy_index": 0.21, "bulk_over_shear_modulus": 1.38, "young_moduli_along_x_y_z_GPa": [34.2, 56.3, 36.0], "linear_compressibilities_along_x_y_z_per_TPa": [19.2, 9.36, 17.4], "longitudinal_sound_speed_km_per_s": 5.11, "transverse_sound_speed_km_per_s": 3.1, "mean_sound_speed_km_per_s": 3.43, "debye_temperature_K": 507, "minimum_lattice_thermal_conductivity_W_per_m_K": 1.6}, "ground_state": {"method": "r²SCAN", "program": "dft", "energy_above_hull_meV_per_atom": 0, "magnetic_order": "none"}, "run_times": {"this_property": ["r²SCAN relaxation in a fixed cell for the elastic constants, 7 runs (46 atoms, 48 k-points): from 14 s (2 steps) to 34 s (5 steps) on 16 vCPUs (AMD EPYC), summing to 3.0 min."]}}